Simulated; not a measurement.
{"formula": "TaNi2Ru", "space_group": "P4/mmm", "property": "plasma frequency and Fermi velocity", "method": {"name": "r²SCAN", "program": "The DFT code and BoltzTraP2 26.3.1", "known_error": "In our tests on 28 metals, its plasma frequencies missed the measured ones by 13% in the median and were mostly too high, most of all in the magnets Fe and FeSn, at 1.7 and 2.6 times the measured."}, "notes": ["BoltzTraP2 interpolated the bands from 356 irreducible k-points. The sums over the Fermi surface are at 300 K, without spin–orbit coupling. The plasma frequency is Drude's, unscreened. All electrons are taken to have one mean free path λ, which isn't calculated. Correlations that make electrons heavier are left out.", "These are the figures of the magnetic order that is given, and can change much with that order."], "caution": "The crystal's structure or ground state is in some doubt; see the notes after the results.", "structure": {"cell": {"a": 3.67, "c": 3.826}, "sites": [["Ta", "1a", 0, 0, 0], ["Ni", "2e", 0, 0.5, 0.5], ["Ru", "1c", 0.5, 0.5, 0]], "relaxed_in": "r²SCAN", "starting_structure": "a calculated one, made by putting other elements into a structure from the Materials Project or the Crystallography Open Database and relaxing it with the learned potential PET-OMat"}, "values": {"plasma_frequency_eV": 3.96, "rms_fermi_velocity_1e5_m_per_s": 3.42, "resistivity_times_mean_free_path_1e-16_ohm_m2": 13.4, "lowest_plasma_frequency_eV": 3.54, "highest_plasma_frequency_eV": 4.69, "resistivity_times_mean_free_path_along_best_axis_1e-16_ohm_m2": 8.71, "resistivity_times_mean_free_path_along_worst_axis_1e-16_ohm_m2": 18.4, "spin_polarisation_of_current_percent": -6}, "ground_state": {"method": "r²SCAN", "program": "dft", "energy_above_hull_meV_per_atom": 0, "magnetic_order": "ferromagnetic", "kind_of_order_is_decided_in_this_method": false}, "notes_on_the_results": {"notes": ["The plasma frequency is 3.54 eV in the ab plane and 4.69 along c, with a root mean square of 3.96.", "The resistivity times λ is 18.4 × 10⁻¹⁶ Ω m² in the ab plane and 8.71 along c, with a harmonic mean of 13.4.", "The mean plasma frequency is 2.72 eV for the majority spin and 2.88 eV for the minority spin, which add in squares. In these sums the two spins have 0.14 and 0.52 states per eV and atom, with root-mean-square velocities of 5.11 and 2.80 × 10⁵ m/s. With one relaxation time, the current's spin polarisation is 6%, in favour of the minority spin.", "The remaining notes are on the crystal's structure and ground state.", "The magnetic order is undecided, since the lowest states are too close to rank with confidence. DFT often gives a metal weak moments that the real one lacks, so this one's may not be real."]}, "run_times": {"this_property": ["r²SCAN single point with band energies (4 atoms, 3,888 k-points, bands at 135 k-points, spin-polarised): 29 s on 4 vCPUs (AMD EPYC).", "r²SCAN single point with band energies, 2 runs (4 atoms, 3,888 k-points, spin-polarised): 12 s (bands at 320 k-points) and 15 s (bands at 356 k-points) on 16 vCPUs (AMD EPYC).", "BoltzTraP2, band interpolation and Boltzmann transport, 2 runs (4 atoms): 8 s (8 bands, 135 irreducible k-points) and 13 s (12 bands, 356 irreducible k-points) on 4 vCPUs (Intel Xeon).", "Together these used 11 vCPU-minutes."]}}